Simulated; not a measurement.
{"property": "hyperfine couplings of a paramagnetic defect, as ESR and ENDOR would see them", "host": "wurtzite AlN", "formula": "AlN", "defect": "Ga on a site of Al next to a vacancy of N", "symbol": "Ga_Al–v_N", "charge": -2, "spin_S": "1/2", "method": "Every coupling is calculated by DFT, and not measured, in the plane-wave PAW program VASP 6.6.1 (a patched build), with the tensors as in Szász, Hornos, Marsman and Gali (Phys. Rev. B 88, 075202). Each is under its method's name: the screened hybrid HSE06; DD-PBE0, an unscreened hybrid with a share of 1/ε∞ = 0.236 of exact exchange (with ε∞ from r²SCAN in our DFT code); the meta-GGA r²SCAN; or the GGA PBEsol. With less exact exchange a trapped carrier tends to spread further. The cell has 160 sites, on r²SCAN's lattice from our DFT code, with the Γ point alone, a cutoff of 405 eV and the PAW files Al_GW, Ga_d_GW and N. The starting structure and the spin came from an earlier search over sites, shapes and spins, in r²SCAN and HSE06 in our DFT code. HSE06 relaxed it at that spin, aiming at forces under 0.05 eV/Å. Each method was then made self-consistent at that one structure and spin, from HSE06's orbitals. To show the one k-point's error, which is probably smaller in the hybrids, PBEsol was also run on a 2×2×2 Monkhorst–Pack mesh. The contact term includes VASP's perturbative term for the core's polarisation at N, which VASP finds with a GGA's potential in every method. It leaves out the frozen core's polarisation at Al and Ga. The calculation is scalar-relativistic, with no spin–orbit coupling, and so has no g shift and no orbital term. It has no vibrations either. Nuclear spins, moments and abundances are from EasySpin's table, after Stone (IAEA INDC(NDS)-0658 and 0650).", "lab_check": "For nuclei other than transition-metal guests' own, the method passed its check against 73 measured couplings of 45 centres: HSE06's median error in a coupling's size was 7%, with 65 within 30%. DD-PBE0's was 7%, r²SCAN's 10% and PBEsol's 19%. HSE06's median error in 16 measured quadrupole couplings' sizes was 8%, and 58 of 71 centres had the point group of their source's model. Signs weren't checked, and many of the measured values were read from abstracts or from others' tables. Another 8 measured centres have no finished calculation.", "known_error": "In tests in HSE06 on a few centres, the largest coupling of the atom with the most spin changed by up to 7% in a cell twice as large (5 centres, in SiC, AlN, Si₃N₄ and HfO₂), by up to 3% with a higher cutoff and finer grids (9 centres), and by under 1% when relaxed further (10). In the first two of those tests, weaker couplings changed by up to 11% and 6%. All of those were at the Γ point. For five more centres in smaller cells of InGaZnO₄, In₂O₃ and ZnO, three of them at a mean-value point, the higher cutoff and finer grids changed none by over 4%. In narrower gaps the spin reaches further, and the errors are larger: for Se⁺ in Si, in PBEsol, 512 sites on a mesh changed the nearest Si's coupling by about 20%, and a weaker one by over a factor of two. Each PAW file was tested on a few small radicals or free ions, against all-electron X2C in PySCF in the same functional, with the coupling's operator by our own code. Each isotope below has VASP's error in a for the worst test with s-like spin, and for the worst with pure p or d spin, whose a comes from polarisation alone, where there was such a test. Those errors are percentages of the all-electron HSE06 value, and a positive one lies on the side away from zero. With p or d spin, much of r²SCAN's and PBEsol's difference from HSE06 in a is this error in the core's treatment, so b and the atoms' spins compare the functionals more fairly. The field gradients weren't tested in that way. Quadrupole couplings of B, Zn, Ga, Ge and In may be somewhat off. Searching 61 defects again, with three times the random moves, found a lower state at 7 of their 183 stable charges (4%).", "definitions": "Couplings are for H = S·A·I, with the state's whole spin S, and include the sign of the isotope's magnetic moment. The isotropic part a is the contact term. The axial part b is half of the dipolar principal value of largest size, so an axial tensor has a + 2b along its axis and a − b across it. At g = 2, 28.0 MHz splits a line by 1 mT. Vzz is the electric field gradient's principal value of largest size, and η is |Vxx − Vyy|/|Vzz|. In the methods other than HSE06, b and Vzz are from the principal values whose axes lie nearest to HSE06's. An atom's spin is the net spin, in electrons, of all the space that is nearer to it than to any other atom, so a vacancy's is shared among its neighbours. The parts by angular momentum are those within its PAW sphere, which misses much of a diffuse orbital and can take in some of a neighbour's. Places are in Å from the defect's middle. They and the axes are in the Cartesian frame of the primitive cell below. A small v is a vacancy.", "notes": ["The quadrupole coupling of Al may be somewhat too small, through its PAW file."], "structure_in_HSE06": {"in_words": "One Ga lies on a 4-fold site of Al, with 3 N at 2.03 to 2.06 Å. A 4-fold site of N is empty, 1.74 Å from the Ga.", "atoms_as_element_x_y_z_spin": ["Ga -0.03 0.02 -0.87 0.05", "Al -1.27 0.73 1.47 0.23", "Al 1.44 0.90 1.54 0.18", "Al -0.06 -1.70 1.54 0.18", "N -1.62 0.93 -1.73 -0.01", "N 1.63 0.92 -1.70 0.02", "N 0.02 -1.88 -1.70 0.02"]}, "spin_on_all_atoms_by_element": {"HSE06": {"Al": 0.66, "Ga": 0.05, "N": 0.28}, "DD-PBE0": {"Al": 0.66, "Ga": 0.05, "N": 0.28}, "r²SCAN": {"Al": 0.66, "Ga": 0.05, "N": 0.29}, "PBEsol": {"Al": 0.65, "Ga": 0.05, "N": 0.3}, "PBEsol on the mesh": {"Al": 0.65, "Ga": 0.05, "N": 0.3}}, "isotopes": {"⁶⁹Ga": {"I": "3/2", "γ/2π_MHz/T": 10.248, "Q_barn": 0.171, "natural_abundance_percent": 60.108, "tests_on_radicals": {"with s-like spin": {"all_electron_a_in_HSE06_MHz": 1783, "VASP's_error_percent": {"HSE06": -1, "r²SCAN": -3, "PBEsol": 0}}, "with pure p spin": {"all_electron_a_in_HSE06_MHz": -310, "VASP's_error_percent": {"HSE06": 22, "r²SCAN": 31, "PBEsol": 5}}, "VASP's_error_in_b_in_HSE06_percent": -2}}, "²⁷Al": {"I": "5/2", "γ/2π_MHz/T": 11.103, "Q_barn": 0.1466, "natural_abundance_percent": 100.0, "tests_on_radicals": {"with s-like spin": {"all_electron_a_in_HSE06_MHz": 640, "VASP's_error_percent": {"HSE06": -1, "r²SCAN": -5, "PBEsol": 0}}, "with pure p spin": {"all_electron_a_in_HSE06_MHz": -118, "VASP's_error_percent": {"HSE06": 4, "r²SCAN": 11, "PBEsol": -4}}, "VASP's_error_in_b_in_HSE06_percent": 0}}, "¹⁴N": {"I": "1", "γ/2π_MHz/T": 3.078, "Q_barn": 0.02044, "natural_abundance_percent": 99.632, "tests_on_radicals": {"with s-like spin": {"all_electron_a_in_HSE06_MHz": 127, "VASP's_error_percent": {"HSE06": 2, "r²SCAN": 13, "PBEsol": 5}}, "with pure p spin": {"all_electron_a_in_HSE06_MHz": 26.2, "VASP's_error_percent": {"HSE06": 6, "r²SCAN": 67, "PBEsol": 22}}, "VASP's_error_in_b_in_HSE06_percent": 3}}}, "about_the_shells": "No symmetry was imposed on the runs. The approximate point group has those of the crystal's operations that keep the nearby atoms within 0.07 Å (0.2 Å in a flexible network, if its bonds match), and the main spins and their couplings within 15%, in HSE06 or on a mesh if one was run. Spins and tensors are averaged over it, since the supercell and its k-point often have less symmetry than the defect. Where they split like nuclei by more than that, the group found is too low. A shell is the nuclei of one element that lie about as far from the defect's middle and whose principal values match within about 5% of the largest, by symmetry or by chance. Its values are their mean, and its place, neighbours and axis are those of one of them. Only the defect's own atoms, those with the most spin and the most strongly coupled are given, and none that lies nearly as close to the defect's image in the next cell. The values are for one frozen structure, whose spin can be gathered on fewer atoms than ESR finds. A real centre that hops or tunnels between like distortions shows their average, and one on another of the host's sites may differ.", "approximate_point_group": "Cs", "shells": [{"nucleus": "⁶⁹Ga", "count": 1, "role": "the defect's own", "place_Å": "-0.03 0.02 -0.87", "from_the_nearest_atom_with_the_most_spin_Å": 2.75, "neighbours": "3 N at 2.03 to 2.06 Å", "spin_on_each_atom": {"HSE06": 0.053, "DD-PBE0": 0.053, "r²SCAN": 0.053, "PBEsol": 0.053, "PBEsol on the mesh": 0.054}, "spin_in_its_sphere_in_HSE06": {"s": -0.003, "p": 0.008, "d": 0.008}, "isotropic_a_MHz": {"HSE06": -71.1, "DD-PBE0": -75.1, "r²SCAN": -38.7, "PBEsol": -99.3, "PBEsol on the mesh": -93.2}, "axial_b_MHz": {"HSE06": -9.07, "DD-PBE0": -8.96, "r²SCAN": -14.5, "PBEsol": -5.91, "PBEsol on the mesh": -6.13}, "principal_values_in_HSE06_MHz": [-89.3, -67.8, -56.3], "axis_of_b_in_HSE06": "0.69 -0.40 -0.61", "quadrupole_coupling_eQVzz/h_MHz": {"HSE06": -33.7, "DD-PBE0": -33.6, "r²SCAN": -31.7, "PBEsol": -27.8, "PBEsol on the mesh": -28.0}, "η_in_HSE06": 0.02}, {"nucleus": "²⁷Al", "count": 2, "place_Å": "1.44 0.90 1.54", "from_the_nearest_atom_with_the_most_spin_Å": 2.71, "neighbours": "3 N at 1.94 to 1.96 Å", "spin_on_each_atom": {"HSE06": 0.178, "DD-PBE0": 0.178, "r²SCAN": 0.169, "PBEsol": 0.176, "PBEsol on the mesh": 0.175}, "spin_in_its_sphere_in_HSE06": {"s": 0.036, "p": 0.041, "d": 0.006}, "isotropic_a_MHz": {"HSE06": 338, "DD-PBE0": 337, "r²SCAN": 311, "PBEsol": 331, "PBEsol on the mesh": 336}, "axial_b_MHz": {"HSE06": 19.8, "DD-PBE0": 19.7, "r²SCAN": 20.7, "PBEsol": 17.3, "PBEsol on the mesh": 17.0}, "principal_values_in_HSE06_MHz": [377, 325, 311], "axis_of_b_in_HSE06": "0.97 -0.03 0.24", "quadrupole_coupling_eQVzz/h_MHz": {"HSE06": 6.52, "DD-PBE0": 6.51, "r²SCAN": 6.2, "PBEsol": 6.12, "PBEsol on the mesh": 6.07}, "η_in_HSE06": 0.87}, {"nucleus": "²⁷Al", "count": 1, "role": "the one with the most spin in HSE06", "place_Å": "-1.27 0.73 1.47", "neighbours": "3 N at 1.99 to 2.01 Å", "spin_on_each_atom": {"HSE06": 0.228, "DD-PBE0": 0.227, "r²SCAN": 0.247, "PBEsol": 0.198, "PBEsol on the mesh": 0.197}, "spin_in_its_sphere_in_HSE06": {"s": 0.008, "p": 0.042, "d": 0.023}, "isotropic_a_MHz": {"HSE06": 68.0, "DD-PBE0": 67.3, "r²SCAN": 119, "PBEsol": 39.0, "PBEsol on the mesh": 40.9}, "axial_b_MHz": {"HSE06": 12.6, "DD-PBE0": 12.6, "r²SCAN": 12.5, "PBEsol": 12.3, "PBEsol on the mesh": 12.4}, "principal_values_in_HSE06_MHz": [93.1, 65.6, 45.3], "quadrupole_coupling_eQVzz/h_MHz": {"HSE06": 5.19, "DD-PBE0": 5.2, "r²SCAN": 4.95, "PBEsol": 5.04, "PBEsol on the mesh": 5.0}, "η_in_HSE06": 0.64}, {"nucleus": "¹⁴N", "count": 2, "place_Å": "-1.54 -2.75 0.87", "from_the_nearest_atom_with_the_most_spin_Å": 3.55, "neighbours": "4 Al at 1.86 to 1.94 Å", "spin_on_each_atom": {"HSE06": 0.055, "DD-PBE0": 0.055, "r²SCAN": 0.057, "PBEsol": 0.054, "PBEsol on the mesh": 0.054}, "spin_in_its_sphere_in_HSE06": {"s": 0.009, "p": 0.029}, "isotropic_a_MHz": {"HSE06": 26.3, "DD-PBE0": 26.2, "r²SCAN": 28.0, "PBEsol": 25.3, "PBEsol on the mesh": 25.7}, "core's_part_of_a_in_HSE06_MHz": -1.79, "axial_b_MHz": {"HSE06": 2.29, "DD-PBE0": 2.29, "r²SCAN": 2.39, "PBEsol": 2.18, "PBEsol on the mesh": 2.18}, "principal_values_in_HSE06_MHz": [30.8, 24.1, 23.9], "axis_of_b_in_HSE06": "0.36 0.92 0.14", "quadrupole_coupling_eQVzz/h_MHz": {"HSE06": -0.21, "DD-PBE0": -0.21, "r²SCAN": -0.21, "PBEsol": -0.22, "PBEsol on the mesh": -0.2}, "η_in_HSE06": 0.86}, {"nucleus": "²⁷Al", "count": 2, "place_Å": "3.14 3.58 1.46", "from_the_nearest_atom_with_the_most_spin_Å": 5.25, "neighbours": "4 N at 1.86 to 1.90 Å", "spin_on_each_atom": {"HSE06": 0.01, "DD-PBE0": 0.01, "r²SCAN": 0.01, "PBEsol": 0.011, "PBEsol on the mesh": 0.011}, "spin_in_its_sphere_in_HSE06": {"s": 0.003, "p": 0.003, "d": 0.001}, "isotropic_a_MHz": {"HSE06": 26.4, "DD-PBE0": 26.6, "r²SCAN": 27.8, "PBEsol": 30.1, "PBEsol on the mesh": 30.6}, "axial_b_MHz": {"HSE06": 1.61, "DD-PBE0": 1.62, "r²SCAN": 1.69, "PBEsol": 1.65, "PBEsol on the mesh": 1.58}, "principal_values_in_HSE06_MHz": [29.6, 24.9, 24.7], "axis_of_b_in_HSE06": "0.81 0.20 0.55", "quadrupole_coupling_eQVzz/h_MHz": {"HSE06": -2.96, "DD-PBE0": -2.96, "r²SCAN": -2.87, "PBEsol": -2.81, "PBEsol on the mesh": -2.79}, "η_in_HSE06": 0.71}, {"nucleus": "¹⁴N", "count": 2, "place_Å": "-3.05 -0.01 0.87", "from_the_nearest_atom_with_the_most_spin_Å": 2.01, "neighbours": "4 Al at 1.88 to 2.01 Å", "spin_on_each_atom": {"HSE06": 0.033, "DD-PBE0": 0.033, "r²SCAN": 0.033, "PBEsol": 0.034, "PBEsol on the mesh": 0.032}, "spin_in_its_sphere_in_HSE06": {"s": 0.005, "p": 0.017}, "isotropic_a_MHz": {"HSE06": 17.3, "DD-PBE0": 17.4, "r²SCAN": 17.9, "PBEsol": 17.3, "PBEsol on the mesh": 17.9}, "core's_part_of_a_in_HSE06_MHz": -0.92, "axial_b_MHz": {"HSE06": 1.35, "DD-PBE0": 1.35, "r²SCAN": 1.42, "PBEsol": 1.3, "PBEsol on the mesh": 1.19}, "principal_values_in_HSE06_MHz": [20.0, 16.1, 15.9], "axis_of_b_in_HSE06": "0.96 -0.18 0.23", "quadrupole_coupling_eQVzz/h_MHz": {"HSE06": 0.48, "DD-PBE0": 0.48, "r²SCAN": 0.47, "PBEsol": 0.5, "PBEsol on the mesh": 0.48}, "η_in_HSE06": 0.65}, {"nucleus": "²⁷Al", "count": 2, "place_Å": "-3.05 3.53 1.45", "from_the_nearest_atom_with_the_most_spin_Å": 3.32, "neighbours": "4 N at 1.88 to 1.91 Å", "spin_on_each_atom": {"HSE06": 0.006, "DD-PBE0": 0.006, "r²SCAN": 0.006, "PBEsol": 0.007, "PBEsol on the mesh": 0.007}, "spin_in_its_sphere_in_HSE06": {"s": 0.002, "p": 0.002}, "isotropic_a_MHz": {"HSE06": 15.5, "DD-PBE0": 15.6, "r²SCAN": 15.7, "PBEsol": 18.1, "PBEsol on the mesh": 19.7}, "axial_b_MHz": {"HSE06": 1.05, "DD-PBE0": 1.05, "r²SCAN": 1.05, "PBEsol": 1.12, "PBEsol on the mesh": 1.08}, "principal_values_in_HSE06_MHz": [17.6, 14.5, 14.4], "axis_of_b_in_HSE06": "0.73 -0.38 -0.57", "quadrupole_coupling_eQVzz/h_MHz": {"HSE06": -3.08, "DD-PBE0": -3.08, "r²SCAN": -2.99, "PBEsol": -2.89, "PBEsol on the mesh": -2.88}, "η_in_HSE06": 0.71}, {"nucleus": "¹⁴N", "count": 2, "place_Å": "0.02 -1.88 -1.70", "from_the_nearest_atom_with_the_most_spin_Å": 4.3, "neighbours": "3 Al at 1.85 to 1.86 Å and 1 Ga at 2.06 Å", "spin_on_each_atom": {"HSE06": 0.018, "DD-PBE0": 0.018, "r²SCAN": 0.024, "PBEsol": 0.015, "PBEsol on the mesh": 0.016}, "spin_in_its_sphere_in_HSE06": {"s": 0.003, "p": 0.011}, "isotropic_a_MHz": {"HSE06": 7.17, "DD-PBE0": 7.13, "r²SCAN": 9.78, "PBEsol": 5.69, "PBEsol on the mesh": 6.38}, "core's_part_of_a_in_HSE06_MHz": -0.69, "axial_b_MHz": {"HSE06": 0.84, "DD-PBE0": 0.84, "r²SCAN": 1.09, "PBEsol": 0.71, "PBEsol on the mesh": 0.71}, "principal_values_in_HSE06_MHz": [8.85, 6.35, 6.33], "axis_of_b_in_HSE06": "-0.10 0.66 0.74", "quadrupole_coupling_eQVzz/h_MHz": {"HSE06": 0.72, "DD-PBE0": 0.72, "r²SCAN": 0.76, "PBEsol": 0.76, "PBEsol on the mesh": 0.76}, "η_in_HSE06": 0.12}], "agreement_between_methods": {"about": "Each is against HSE06. The overlap is 1 − Σ|s − s′|/Σ(|s| + |s′|) over all atoms, and is 1 where their spins are the same. The counts and the mean are over the shells above that have a principal value of 5 MHz or more in HSE06, and the mean is of the changes' sizes, in the principal value whose axis lies nearest to that of HSE06's largest. DD-PBE0 has nearly HSE06's share of exact exchange in this host, so their agreement is little test.", "DD-PBE0": {"overlap_of_the_atoms'_spins": 1.0, "shells_with_the_same_sign_of_a": "8 of 8", "same_strongest_shell": true, "mean_change_in_the_largest_principal_value_percent": 1}, "r²SCAN": {"overlap_of_the_atoms'_spins": 0.95, "shells_with_the_same_sign_of_a": "8 of 8", "same_strongest_shell": true, "mean_change_in_the_largest_principal_value_percent": 17}, "PBEsol": {"overlap_of_the_atoms'_spins": 0.95, "shells_with_the_same_sign_of_a": "8 of 8", "same_strongest_shell": true, "mean_change_in_the_largest_principal_value_percent": 14}}, "host_crystal": {"space_group": "P6_3mc", "primitive_cell_Å": ["3.1071 0.0000 0.0000", "-1.5536 2.6908 0.0000", "0.0000 0.0000 4.9789"], "supercell_matrix": [[-4, 0, 0], [1, -2, 2], [2, 5, 0]], "nearest_image_Å": 12.4}, "run_times": ["a rough start in PBEsol or PBEsol+U, an HSE06 relaxation, and the couplings in HSE06 and then in the three other methods, and in PBEsol on a mesh, in VASP (159 atoms): 4,294 s on 16 vCPUs (AMD EPYC)."]}